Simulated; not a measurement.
{"formula": "Na2Tl3PuO6", "space_group": "C2/m", "property": "refractive index and optical absorption", "method": {"name": "r²SCAN by independent particles, moved to HSE06's gap, without excitons, local fields, phonons or spin–orbit coupling", "program": "dft", "known_error": "We have no test on magnets, and in our tests on 54 other crystals with direct gaps over 1.2 eV, it missed the refractive index measured below the gap by 3% on average."}, "notes": ["In a magnet one shift for all transitions is crude, and those within an ion's own shell, which colour many such crystals, are missing. With Tl and Pu, spin–orbit coupling could lower the edge by anything from almost nothing to about 1.2 eV, and no value from this spectrum is corrected for that. If p, d or f levels of Tl and Pu form a band edge, spin–orbit coupling mixes them, which can brighten a weak or forbidden transition, though not one that parity forbids, and can shrink the spread between polarisations. r²SCAN misplaces the f levels of Pu, so the transitions from or to them are unreliable.", "Spin–orbit coupling, which is left out, splits a partly filled f shell, and may change the gap and this spectrum markedly.", "The onsets share the error of HSE06's gap. We have no test on such magnets, and in our tests on four magnetic dioxides of actinides HSE06 missed the measured gap by 0.3 eV on average.", "The remaining notes are on the crystal's structure and ground state.", "A partly filled 5f shell has several states in r²SCAN, and a calculation can end in one that is up to 0.1 eV per atom above the lowest, with another gap and another ranking of the magnetic orders.", "r²SCAN puts the filled 5f levels of plutonium too high and the empty ones too low, so the real gap may be much wider than r²SCAN's, as it was by 1.5 to 2 eV in our tests of three dioxides.", "With spin–orbit coupling a gap in r²SCAN is usually too narrow, so it needn't be nearer the real one than the gap without.", "r²SCAN can choose the wrong magnetic order, or give one to a crystal that really has none."], "caution": "Some of these results are doubtful; see the notes after them.", "values": {"refractive_index_at_long_wavelengths": 2.49, "electronic_permittivity": 6.19, "refractive_index_at_589_nm": 2.76, "refractive_index_at_589_nm_by_polarisation": {"at 49° from a": 2.71, "along b": 2.77, "at 33° from c": 2.79}, "birefringence_at_long_wavelengths": 0.031, "birefringence_at_589_nm": 0.081, "abbe_number": null, "onset_of_direct_absorption_at_1_per_μm_eV": 2.45, "onset_above_band_gap_eV": 0.46, "onset_of_direct_absorption_at_10_per_μm_eV": 2.76, "direct_absorption_at_589_nm_per_μm": 0.099, "efficiency_of_an_ideal_solar_cell_0.5_μm_thick_by_direct_absorption_percent": 12.9}, "structure": {"cell": {"a": 6.055, "b": 10.488, "c": 6.481, "beta": 105.5}, "sites": [["Na", "4g", 0, 0.1674, 0], ["Tl", "2c", 0, 0, 0.5], ["Tl", "4h", 0, 0.3311, 0.5], ["Pu", "2b", 0, 0.5, 0], ["O", "4i", 0.2988, 0, 0.2225], ["O", "8j", 0.1977, 0.3664, 0.1657]], "relaxed_in": "r²SCAN", "starting_structure": "a calculated one from the Alexandria database"}, "ground_state": {"method": "r²SCAN", "program": "dft", "energy_above_hull_meV_per_atom": 47, "magnetic_order": "antiferromagnetic"}, "notes_on_the_results": {"notes": ["Every transition is moved up by 0.72 eV, which makes the least direct gap 1.99 eV, as in HSE06. That is also its band gap.", "The transition across r²SCAN's least direct gap is forbidden or nearly so: its Kane energy 2|p|²/m is under 0.01 eV. The first transition at that point whose mean Kane energy is 1 eV or more lies 1.98 eV higher.", "Direct absorption that is under 1 per μm, but can still matter in a thick piece, begins at the least direct gap of 1.99 eV.", "Some polarisation reaches 1 per μm at 2.40 eV, and at 2.51 eV all of them do, a spread of 0.11 eV. The first polarisation lies along b and the last at 12° from a, 90° apart.", "Up to 9 eV, the mean ε₂, smoothed by 0.1 eV, has peaks of 8.0 at 3.8 eV and 5.5 at 6.9 eV.", "Light of 589 nm lies above the direct gap, so the index there is the real part of a complex one, which we haven't tested and which can change fast with the wavelength. The mean index rises by 0.3671 from 656 to 486 nm, for an Abbe number of 4.8, which doesn't count, since the crystal absorbs at or near those wavelengths.", "Sunlight (AM1.5G) offers 14.8 mA/cm² above the band gap of 1.99 eV, of which a film 500 nm thick on a mirror, with no reflection at its front, absorbs 8.4. With only the radiative loss of a perfect absorber with that gap, a film's efficiency would be 12.9%.", "The remaining notes are on the crystal's structure and ground state.", "The ground state's moments on plutonium are the spins alone, without the orbital moments that spin–orbit coupling brings. The real moments on plutonium, and their order, may be quite different, or they may vanish."]}, "run_times": {"this_property": ["HSE06 single point with band energies, 2 runs (24 atoms, 24 k-points, bands at 4 k-points, spin-polarised): 12 to 13 min each on 16 vCPUs (Intel Xeon).", "PBEsol+U single point, 2 runs (24 atoms, 9 k-points, spin-polarised): 15 s each on 4 vCPUs (Intel Xeon).", "PBEsol+U search for the lowest filling of the orbitals (24 atoms, 9 k-points, spin-polarised, light settings): 15 s on 4 vCPUs (Intel Xeon).", "r²SCAN single point with independent-particle optics, 2 runs (24 atoms, 96 k-points, spin-polarised): 32 s (1 k-point for the optics, 56 empty bands) and 7.5 min (105 empty bands, k·p interpolation between the k-points) on 16 vCPUs (AMD EPYC).", "Together these used 9.0 vCPU-hours."]}}